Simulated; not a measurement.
{"formula": "AgRuO4", "space_group": "I4_1/a", "property": "surface energy and work function", "of": {"face": "(1 0 3)", "termination": "AgO, with O at 1.09 Å beneath it as cut"}, "method": {"name": "r²SCAN on a slab", "program": "dft", "known_error": "In our r²SCAN tests on four faces of Fe and Ni, work functions were 0.25 to 1.0 eV too low, and Fe's mean surface energy matched measurement; other magnets' are untested."}, "notes": ["The slab was started in the crystal's magnetic order, and no other was tried at the face.", "The surface stress is rough: in our test on one face of a metal, it went from 0.8 to 1.9 N/m with the mesh and the thickness.", "The cut isn't flat, but goes round some atoms.", "The cut breaks 20.1 Ag–O (2.41 to 2.53 Å) bonds per nm², for the two new faces together.", "The slab is bare and stoichiometric. A learned potential (PET-OMat) chose its cut and starting positions, from which r²SCAN relaxed it, with its middle held. A reconstruction may have been missed, and no other thickness was tried.", "The remaining notes are on the crystal's structure and ground state.", "Without a U, r²SCAN can turn an insulating oxide or halide with moments into a metal.", "r²SCAN can give a metal moments that are too large, or that the real one lacks, and can choose the wrong order."], "caution": "The crystal's structure or ground state is in some doubt; see the notes after the results.", "structure": {"origin_choice": 2, "cell": {"a": 5.134, "c": 11.762}, "sites": [["Ag", "4a", 0, 0.25, 0.125], ["Ru", "4b", 0, 0.25, 0.625], ["O", "16f", 0.1514, 0.0077, 0.7047]], "relaxed_in": "r²SCAN", "starting_structure": "a calculated one from the Materials Project", "slab": {"atoms": 96, "thickness_A": 12.5, "surface_cell": {"a": 10.27, "b": 10.01, "gamma": 75.4}}}, "values": {"surface_energy_J_per_m2": 0.42, "work_function_eV": 5.26, "tensile_surface_stress_averaged_over_directions_N_per_m": 0.3, "outer_atoms_move_out_from_slab_middle_A": {"O": 0.03, "Ag": -0.35}}, "ground_state": {"method": "r²SCAN", "program": "dft", "energy_above_hull_meV_per_atom": 15, "magnetic_order": "antiferromagnetic"}, "notes_on_the_results": {"notes": ["The remaining notes are on the crystal's structure and ground state.", "In its magnetic order, a distortion strains the crystal by up to 0.3%, which is averaged out in the structure that is given."]}, "run_times": {"this_property": ["The learned potential PET-OMat, first guess at the structure, which DFT may not use (24 atoms): 13 s on 4 vCPUs (Intel Xeon).", "The learned potential PET-OMat, screening and relaxations of candidate slabs, 4 runs: from 2.9 min (at most 96 atoms, 1 face) to 12 min (at most 96 atoms, 6 faces) on 16 vCPUs, summing to 28 min.", "r²SCAN relaxation in a fixed cell, 5 runs (spin-polarised, cell with vacuum): from 90 s (48 atoms, 25 k-points, 6 steps) to 15 min (72 atoms, 24 k-points, 18 steps) on 16 vCPUs, summing to 38 min.", "r²SCAN single point, 8 runs (spin-polarised): from 88 s (24 atoms, 672 k-points) to 8.2 min (96 atoms, 36 k-points, cell with vacuum) on 16 vCPUs, summing to 32 min.", "Together these used 26 vCPU-hours.", "These runs were for 5 cuts of its faces together."]}}